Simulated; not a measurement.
{"formula": "C2H5FeN2O2S", "space_group": "P2_1/c", "property": "electric field gradients and quadrupole couplings", "method": {"name": "r²SCAN+rVV10", "program": "dft", "known_error": "In our tests on 74 crystals, none a known magnet or with a U, 83 quadrupole couplings lay typically 10% from the measured ones, but small ones can be far off, and in four salts with nearly degenerate d orbitals Fe's Mössbauer splittings were mostly 1.6 to 3 times too large."}, "notes": ["The gradients are for atoms at rest. Vzz is the tensor's principal value of largest size. A coupling is the size of eQVzz/h, for the isotope's tabulated quadrupole moment Q (Stone, IAEA, INDC(NDS)-0833, 2021). A site's number counts its element's sites in the structure's order.", "The gradients are those of the magnetic state, whose order, uneven filling of the orbitals or slight distortion can give a site a gradient or an asymmetry that the structure's symmetry forbids. Where it makes a site's atoms differ, the largest is given. An NQR line leaves out the hyperfine field of that order, which would split it.", "Our tests had no ²H, and no ¹⁴N in a molecule. Where water or a CH₃, NH₃ or NH₄ group turns, a measured coupling is an average, and can be far smaller.", "The remaining notes are on the crystal's structure and ground state.", "Without a U, the gap in r²SCAN+rVV10 of a compound with moments on an open d shell can be several times too narrow.", "r²SCAN+rVV10 can choose the wrong magnetic order, or give one to a crystal that really has none."], "caution": "Some of these results are doubtful; see the notes after them.", "structure": {"cell": {"a": 6.766, "b": 12.297, "c": 7.633, "beta": 114.05}, "sites": [["Fe", "4e", 0.0526, 0.0329, 0.3569], ["C", "4e", 0.403, 0.6291, 0.1627], ["C", "4e", 0.4742, 0.1689, 0.1337], ["O", "4e", 0.0727, 0.2438, 0.2304], ["O", "4e", 0.1774, 0.6035, 0.6266], ["N", "4e", 0.0586, 0.162, 0.302], ["N", "4e", 0.1196, 0.5542, 0.7277], ["H", "4e", 0.2756, 0.6852, 0.0773], ["H", "4e", 0.3387, 0.1155, 0.053], ["H", "4e", 0.4207, 0.6731, 0.4431], ["H", "4e", 0.4104, 0.2502, 0.1368], ["H", "4e", 0.5108, 0.6159, 0.0902], ["S", "4e", 0.2772, 0.0037, 0.6605]], "relaxed_in": "r²SCAN+rVV10", "starting_structure": "a measured one from the Crystallography Open Database"}, "values": {"sites": {"Fe": {"Vzz_1e21_V_per_m2": 4.33, "asymmetry": 0.87}, "C1": {"Vzz_1e21_V_per_m2": 3.05, "asymmetry": 0.21}, "C2": {"Vzz_1e21_V_per_m2": 0.94, "asymmetry": 0.05}, "O1": {"Vzz_1e21_V_per_m2": 9.22, "asymmetry": 0.2, "isotope": "17O", "quadrupole_coupling_size_MHz": 5.71, "highest_NQR_line_MHz": 1.7}, "O2": {"Vzz_1e21_V_per_m2": 9.23, "asymmetry": 0.18, "isotope": "17O", "quadrupole_coupling_size_MHz": 5.72, "highest_NQR_line_MHz": 1.7}, "N1": {"Vzz_1e21_V_per_m2": -2.07, "asymmetry": 0.53, "Vzz_axis": "at 12° to its shortest bond (to O)", "isotope": "14N", "quadrupole_coupling_size_MHz": 1.03, "highest_NQR_line_MHz": 0.905}, "N2": {"Vzz_1e21_V_per_m2": -2.05, "asymmetry": 0.44, "Vzz_axis": "towards a neighbouring O", "isotope": "14N", "quadrupole_coupling_size_MHz": 1.01, "highest_NQR_line_MHz": 0.873}, "H1": {"Vzz_1e21_V_per_m2": 2.75, "asymmetry": 0.03, "isotope": "2H", "quadrupole_coupling_size_MHz": 0.19, "highest_NQR_line_MHz": 0.144}, "H2": {"Vzz_1e21_V_per_m2": 2.79, "asymmetry": 0.03, "isotope": "2H", "quadrupole_coupling_size_MHz": 0.193, "highest_NQR_line_MHz": 0.146}, "H3": {"Vzz_1e21_V_per_m2": 2.8, "asymmetry": 0.03, "isotope": "2H", "quadrupole_coupling_size_MHz": 0.194, "highest_NQR_line_MHz": 0.147}, "H4": {"Vzz_1e21_V_per_m2": 2.77, "asymmetry": 0.03, "isotope": "2H", "quadrupole_coupling_size_MHz": 0.192, "highest_NQR_line_MHz": 0.145}, "H5": {"Vzz_1e21_V_per_m2": 2.72, "asymmetry": 0.03, "isotope": "2H", "quadrupole_coupling_size_MHz": 0.188, "highest_NQR_line_MHz": 0.142}, "S": {"Vzz_1e21_V_per_m2": 11.3, "asymmetry": 0.96, "isotope": "33S", "quadrupole_coupling_size_MHz": 18.9, "highest_NQR_line_MHz": 10.8}}}, "ground_state": {"method": "r²SCAN+rVV10", "program": "dft", "energy_above_hull_meV_per_atom": 447, "magnetic_order": "antiferromagnetic"}, "notes_on_the_results": {"notes": ["By Löwdin's projections, N1's p orbital along the axis of Vzz holds 1.14 electrons, and the two across it 1.18 each on average; N2's p orbital along the axis of Vzz holds 1.12 electrons, and the two across it 1.18 each on average. These counts move charge from anions to cations, so they compare only between sites with like neighbours, and to about 0.03 electron. In our tests an imbalance of under 0.2 electron followed the gradient poorly.", "Where the asymmetry is near 1, Vzz's sign and axis say little.", "The remaining notes are on the crystal's structure and ground state.", "Its volume ends 5% smaller than in the measured structure from which it began. The calculation leaves out thermal and zero-point expansion."]}, "run_times": {"this_property": ["r²SCAN+rVV10 single point with electric field gradients (52 atoms, 81 k-points, spin-polarised): 4.8 min on 16 vCPUs (Intel Xeon).", "r²SCAN+rVV10 single point (52 atoms, 81 k-points, spin-polarised): 5.3 min on 16 vCPUs (Intel Xeon).", "Together these used 2.7 vCPU-hours."]}}